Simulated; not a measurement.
{"formula": "ZrNbW14", "space_group": "Cmmm", "property": "optical response and colour of a metal", "method": {"name": "r²SCAN", "program": "dft", "known_error": "In our tests on 21 metals, its reflectance near 633 nm missed the measured one by 4 percentage points in the median, but by 19 to 28 in copper, TiN and AuAl₂, and in an earlier test by 38 in VN."}, "notes": ["The spectrum is that of independent particles, without local fields or spin–orbit coupling. The free electrons' damping isn't calculated, but taken as 0.1 eV. The transitions between bands are smeared by 0.1 eV, and their lifetimes, which would smooth peaks and dips, are left out.", "A reflectance is a flat surface's at normal incidence, and the colour is that of its mirror reflection in daylight. They and ε are means over polarisations. The film is free-standing and has that mean ε, and the sunlight is AM1.5G. The sphere is far smaller than the wavelength, and a value for a range is a mean over photon energy.", "The lowest plasmon is taken as the first energy at which ε₁ rises through zero with an ε₂ under 2, or under 5 if that zero is sharp. The strongest peak of energy loss can lie far higher. Over 8 eV ε₁ often grazes zero, so the plasmon can be many eV wide, and another zero could have counted. Its energy hasn't been tested against measurement."], "structure": {"cell": {"a": 6.375, "b": 9.038, "c": 9.044}, "sites": [["Zr", "2a", 0, 0, 0], ["Nb", "2b", 0.5, 0, 0], ["W", "2c", 0.5, 0, 0.5], ["W", "2d", 0, 0, 0.5], ["W", "4e", 0.25, 0.25, 0], ["W", "4f", 0.25, 0.25, 0.5], ["W", "8n", 0, 0.2501, 0.2525], ["W", "8o", 0.2516, 0, 0.2574]], "relaxed_in": "r²SCAN", "starting_structure": "a calculated one from the Alexandria database"}, "values": {"unscreened_plasma_energy_of_free_electrons_eV": 6.39, "least_unscreened_plasma_energy_over_polarisations_eV": 6.26, "polarisation_of_plasmon_and_onset": "none, as they are those of the mean ε", "lowest_plasmon_eV": 15.53, "interband_onset_eV": null, "reflectance_percent": {"450 nm": 53, "550 nm": 55, "633 nm": 59, "650 nm": 60}, "permittivity_at_633_nm": {"ε1": -2.3, "ε2": 25}, "interband_ε2": {"0.5 eV": 36, "0.75 eV": 34, "1 eV": 35, "1.25 eV": 34, "1.5 eV": 33, "2 eV": 24, "3 eV": 20, "5 eV": 21}, "plasmonic_quality_−ε1/ε2_at_633_nm": 0.09, "colour_CIELAB": {"L*": 79, "a*": 2, "b*": 3, "C*": 3}, "sunlight_absorbed_by_an_opaque_piece_percent": 37, "daylight_through_a_10_nm_film_percent": 19, "width_of_hyperbolic_range_eV": 0.0, "absorption_of_a_small_sphere_in_water_um2_per_um3": {"400 to 700 nm": 11, "700 to 1350 nm": 4.1}, "mean_interband_ε2_from_800_to_2500_nm": 34}, "ground_state": {"method": "r²SCAN", "program": "dft", "energy_above_hull_meV_per_atom": 53, "magnetic_order": "none"}, "notes_on_the_results": {"notes": ["The free electrons' plasma energy is 6.39 eV (6.5 along a, 6.4 along b and 6.3 along c). The mean ε₁ first rises through zero at 2.21 eV, but with an ε₂ of 23 that is too damped to count as a plasmon. The lowest zero that is sharp, or has little loss, is the plasmon at 15.53 eV.", "Up to 8 eV, the mean ε₂ of the transitions between bands has a local peak of 23 at 5.4 eV. It is already over 1 at 0.3 eV, the lowest energy that is looked at, so no onset is given. A clear window, in which it stays under 1 just above the plasmon, is looked for only where the plasmon lies under 5 eV.", "The absorption of a small sphere of it in water has no strong, clear peak between 0.5 and 5 eV, but rises to 24 μm² per μm³ by 5 eV. The sphere's plasmon needs ε₁ near −3.5 and a small ε₂.", "From 3.22 eV to 3.40 eV, ε₁ is negative for one polarisation and positive for another, and that is the widest of several such stretches. But to count as hyperbolic it has to be larger in size than ε₂ in both, and no such range is 0.05 eV wide. Within that stretch it comes nearest at 3.32 eV, where ε is −0.35 + 18i along a, 1.6 + 19i along b and 0.58 + 18i along c."]}, "run_times": {"this_property": ["r²SCAN single point with independent-particle optics (16 atoms, 256 k-points, 271 bands, k·p interpolation between the k-points): 2.0 min on 16 vCPUs (AMD EPYC)."]}}